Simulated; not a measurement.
{"formula": "Cu5Zn4Ga", "space_group": "P4/mmm", "property": "plasma frequency and Fermi velocity", "method": {"name": "r²SCAN", "program": "The DFT code and BoltzTraP2 26.3.1", "known_error": "In our tests on 28 metals, its plasma frequencies missed the measured ones by 13% in the median and were mostly too high, most of all in the magnets Fe and FeSn, at 1.7 and 2.6 times the measured."}, "notes": ["BoltzTraP2 interpolated the bands from 2640 irreducible k-points. The sums over the Fermi surface are at 300 K, without spin–orbit coupling. The plasma frequency is Drude's, unscreened. All electrons are taken to have one mean free path λ, which isn't calculated. Correlations that make electrons heavier are left out."], "values": {"plasma_frequency_eV": 8.54, "rms_fermi_velocity_1e5_m_per_s": 12.6, "resistivity_times_mean_free_path_1e-16_ohm_m2": 8.7, "lowest_plasma_frequency_eV": 8.0, "highest_plasma_frequency_eV": 8.8, "resistivity_times_mean_free_path_along_best_axis_1e-16_ohm_m2": 8.13, "resistivity_times_mean_free_path_along_worst_axis_1e-16_ohm_m2": 10.1}, "structure": {"cell": {"a": 2.923, "c": 14.724}, "sites": [["Cu", "1a", 0, 0, 0], ["Cu", "2g", 0, 0, 0.1983], ["Cu", "2g", 0, 0, 0.3973], ["Zn", "2h", 0.5, 0.5, 0.0989], ["Zn", "2h", 0.5, 0.5, 0.2961], ["Ga", "1d", 0.5, 0.5, 0.5]], "relaxed_in": "r²SCAN", "starting_structure": "a calculated one from the Alexandria database"}, "ground_state": {"method": "r²SCAN", "program": "dft", "energy_above_hull_meV_per_atom": 27, "magnetic_order": "none"}, "notes_on_the_results": {"notes": ["The plasma frequency is 8.80 eV in the ab plane and 8.00 along c, with a root mean square of 8.54. On their own k-mesh, these sums have 0.22 states per eV and atom at the Fermi level.", "The resistivity times λ is 8.13 × 10⁻¹⁶ Ω m² in the ab plane and 10.1 along c, with a harmonic mean of 8.70."]}, "run_times": {"this_property": ["r²SCAN single point with band energies (10 atoms, 392 k-points, bands at 77 k-points): 18 s on 4 vCPUs (AMD EPYC).", "r²SCAN single point with band energies, 10 runs (10 atoms, 392 k-points): from 9 s (bands at 162 k-points) to 33 s (bands at 880 k-points) on 16 vCPUs (AMD EPYC), summing to 3.3 min.", "BoltzTraP2, band interpolation and Boltzmann transport, 5 runs (10 atoms, 6 bands): from 12 s (77 irreducible k-points) to 59 s (2,640 irreducible k-points) on 4 vCPUs (AMD EPYC), summing to 2.0 min.", "Together these used 62 vCPU-minutes."]}}